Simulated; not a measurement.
{"formula": "Ca2Bi2O5", "space_group": "P-1", "property": "large polarons", "method": {"name": "r²SCAN, by Fröhlich's model and Feynman's solution of it, from the band masses, the Born charges and the vibrations at Γ", "program": "dft", "known_error": "In our tests on six simple semiconductors and halides, the electrons' coupling lay within 20% of the value that follows from measurements in five (listed by Devreese, arXiv:cond-mat/0004497) and was half of it in CuCl (whose measured phonon we took from memory), and holes, edges of d or f bands and compounds of Pb, Bi or Po weren't tested."}, "notes": ["Spin–orbit coupling is left out. Where an edge is made of the levels of Bi, other than s levels, it can change that carrier's mass severalfold, and the other values change with the mass.", "Masses are in electron masses, at the polar phonons' energy from each band edge, and α is the Fröhlich coupling. The model leaves out short-range forces, which can trap a carrier whatever its α.", "Here k is in the reciprocal vectors of the cell that is given."], "caution": "The crystal's structure or ground state is in some doubt; see the notes after the results.", "values": {"electron_frohlich_coupling": 5.81, "electron_polaron_binding_meV": null, "electron_polaron_mass_m_e": null, "hole_frohlich_coupling": 6.84, "hole_polaron_binding_meV": null, "hole_polaron_mass_m_e": null, "mean_longitudinal_polar_phonon_meV": 47}, "structure": {"cell": {"a": 10.112, "b": 10.165, "c": 10.524, "alpha": 107.45, "beta": 116.87, "gamma": 93.32}, "sites": [["Ca", "2i", 0.0232, 0.4407, 0.3368], ["Ca", "2i", 0.071, 0.6709, 0.161], ["Ca", "2i", 0.1552, 0.9101, 0.9771], ["Ca", "2i", 0.2992, 0.2841, 0.1855], ["Ca", "2i", 0.3947, 0.653, 0.4848], ["Ca", "2i", 0.3993, 0.8426, 0.8538], ["Bi", "2i", 0.0727, 0.8116, 0.5341], ["Bi", "2i", 0.189, 0.0734, 0.3326], ["Bi", "2i", 0.2507, 0.1655, 0.8215], ["Bi", "2i", 0.2926, 0.5572, 0.0138], ["Bi", "2i", 0.3484, 0.4248, 0.6478], ["Bi", "2i", 0.4793, 0.9305, 0.3051], ["O", "2i", 0.0248, 0.0636, 0.7223], ["O", "2i", 0.0722, 0.5858, 0.9231], ["O", "2i", 0.1029, 0.1203, 0.1382], ["O", "2i", 0.12, 0.4239, 0.5786], ["O", "2i", 0.1362, 0.769, 0.7366], ["O", "2i", 0.152, 0.6708, 0.4081], ["O", "2i", 0.1949, 0.3403, 0.9668], ["O", "2i", 0.2228, 0.8829, 0.22], ["O", "2i", 0.3015, 0.959, 0.6773], ["O", "2i", 0.3254, 0.4049, 0.4339], ["O", "2i", 0.3315, 0.0897, 0.9968], ["O", "2i", 0.3251, 0.606, 0.232], ["O", "2i", 0.3991, 0.8324, 0.0724], ["O", "2i", 0.4286, 0.1331, 0.3409], ["O", "2i", 0.441, 0.638, 0.7257]], "relaxed_in": "r²SCAN", "starting_structure": "a calculated one from the Materials Project"}, "ground_state": {"method": "r²SCAN", "program": "dft", "energy_above_hull_meV_per_atom": 7, "magnetic_order": "none"}, "notes_on_the_results": {"notes": ["ε∞ is 4.44 and ε₀ is 21.1, and 1/ε∞ − 1/ε₀, as a mean over directions, is 0.175. The longitudinal polar modes that screen most lie between 21 and 81 meV. One mean stands for them only roughly.", "Electrons, at the zone-boundary point k = (0.5, 0, 0): the conductivity mass is 2.9, and α uses ⟨√m⟩² = 3.3. Summed over the polar modes, α is 5.81, and with a mean phonon of 46 meV the length √(ħ/2mω) is 5.0 Å. The polaron is bound by 296 meV, and its mass is 37. With the band's anisotropy, the coupling adds to the polaron's mass, to first order, as α = 7.86 would in a round band. By direction and band, the masses run from about 1.2 to 27 or more, so one mass stands for them only roughly. The polaron's binding and mass count as no value, since so strongly coupled a carrier may well trap itself and hop, which a large polaron's model doesn't describe. Many carriers would lie further from the edge than the band was followed, so the conductivity mass and the polaron's mass are rough.", "Holes, at a point near k = (0.15, −0.5, 0.32): the conductivity mass is 4.7, and α uses ⟨√m⟩² = 4.8. Summed over the polar modes, α is 6.84, and with a mean phonon of 47 meV the length √(ħ/2mω) is 4.1 Å. The polaron is bound by 369 meV, and its mass is 130. With the band's anisotropy, the coupling adds to the polaron's mass, to first order, as α = 9.00 would in a round band. By direction and band, the masses run from about 2.3 to 69 or more, so one mass stands for them only roughly. The polaron's binding and mass count as no value, since so strongly coupled a carrier may well trap itself and hop, which a large polaron's model doesn't describe.", "Each band within 0.12 eV of an edge is calculated out to 0.4 Å⁻¹ from it, and interpolated smoothly between the calculated directions. The conductivity mass is from the carriers' mean squared speed in those bands, by Boltzmann's weights. Their kT is set to two fifths of the phonons' energy, so that a parabolic band's current would be carried at that energy.", "For the coupling and the range of masses, a band is taken as a parabola in each direction, which understates α and the polaron's mass where it flattens further out. Where it doesn't reach the phonons' energy, the parabola is fitted where it comes nearest to that, and is rough. In the coupling, a split-off band counts by its Boltzmann factor at 300 K, or is left out if it's over 0.04 eV away and flat in some direction. A polaron's mass is the conductivity mass times the factor that Feynman's whole solution gives for the ellipsoid that best fits its band.", "The remaining notes are on the crystal's structure and ground state.", "Learned potentials relaxed some other structures of this formula and put them higher, and DFT didn't calculate them, so one may still be lower.", "Without spin–orbit coupling, a wide gap in r²SCAN of an oxide of Bi is typically within about 10% of the measured edge of absorption."]}, "run_times": {"this_property": ["r²SCAN DFPT Γ-point phonons, permittivity and Born charges with their ground state (54 atoms, 18 k-points, further k-points of its own for the field's response): 8.4 min on 16 vCPUs (AMD EPYC).", "r²SCAN single point with band energies, 2 runs (54 atoms, 18 k-points): 3.2 min (bands at 189 k-points) and 4.8 min (bands at 392 k-points) on 16 vCPUs (AMD EPYC).", "Together these used 4.4 vCPU-hours."]}}